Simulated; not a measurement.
{"formula": "CrSn2Se4", "space_group": "Pbam", "property": "magnetic moments under pressure", "method": {"name": "r²SCAN, from cells of slightly less and more volume with the shape and atoms relaxed, at 0 K", "program": "dft", "known_error": "In our tests of r²SCAN on three strongly magnetic metals, the net moment's fall with pressure was within 12% of the measured one in two of them, but three times too small in YFe₂, and in 29 crystals whose d ln m/d ln V was 1 or more, another meta-GGA found no magnetic order in half, and typically differed by a factor of two in the rest."}, "notes": ["The values leave out spin–orbit coupling.", "The remaining notes are on the crystal's structure and ground state.", "Without a U, r²SCAN can turn an insulating sulfide or selenide with moments into a metal, as r²SCAN did GaV₄S₈ in our tests, though most such metals had no gap in HSE06 either.", "r²SCAN can give a metal moments that are too large, or that the real one lacks, and can choose the wrong order."], "values": {"log_moment_slope_with_log_volume": 0.3, "hydrostatic_bulk_modulus_GPa": null}, "structure": {"cell": {"a": 7.295, "b": 12.659, "c": 3.882}, "sites": [["Cr", "2a", 0, 0, 0], ["Sn", "4h", 0.1382, 0.3512, 0.5], ["Se", "4g", 0.1133, 0.8102, 0], ["Se", "4h", 0.2182, 0.0504, 0.5]], "relaxed_in": "r²SCAN", "starting_structure": "a calculated one from the Alexandria database"}, "ground_state": {"method": "r²SCAN", "program": "dft", "energy_above_hull_meV_per_atom": 77, "magnetic_order": "ferromagnetic"}, "notes_on_the_results": {"notes": ["With 2% less and more volume (steps of 0.02 in ln V), and the shape and atoms relaxed, in the same magnetic order, the pressure changes by +0.31 and −0.25 GPa, which is a bulk modulus of 13.9 GPa. Each 1% of volume changes a by 0.31%, b by 0.67% and c by 0.03%. Since layers, chains and molecules are too easily squeezed without dispersion forces, that modulus can't be trusted, and nor can a slope per GPa, so neither counts as a result.", "The integral of the spin density's size, which is 0.56 μB per atom, changes by −0.58% when squeezed and by +0.60% when stretched, so d ln m/d ln V is 0.30. The net moment changes by +0.010 and −0.017 μB per formula unit."]}, "run_times": {"this_property": ["r²SCAN relaxation in a fixed cell, 8 runs (14 atoms, 270 k-points, spin-polarised): from 29 s (3 steps) to 91 s (6 steps) on 16 vCPUs, summing to 7.0 min."]}}